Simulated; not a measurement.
{"step": "Al(CH3)2Cl* → Al(CH3)Cl* + CH3*", "covered_by": "I*, 6 in the cell, or 5.2 a nm²", "face": "Al₃Sc(111)", "about": "Part of a network of reactions for the thermal atomic layer deposition of Al3Sc on itself. The slab was cut from the crystal at rev-vdW-DF2's lattice (a = 4.094 Å), and is 7.3 Å thick, with its lowest 50% of atoms held and Al and Sc outermost. In rev-vdW-DF2 it had the lowest surface energy of 9 endings of 5 low-index faces that aren't polar, each in its smallest cell, at chemical potentials midway between those of the film's equilibria with its two neighbouring solids. In rev-vdW-DF2's tests of this slab with Cl, CO and an adatom, a finer k-mesh than the energies' moved an energy of adsorption by up to 0.03 eV (2.3%), a wider cell (where the site was the same) by 0.04 eV (2.8%), and more held layers by 0.11 eV (7.6%), where the percentages are of those energies' mean size.", "method": "Plane-wave PAW DFT in our DFT code. rev-vdW-DF2 made the structures and vibrations, from starts that learned potentials proposed, and r²SCAN+rVV10, optB88-vdW and RPBE are single points on those structures. optB88-vdW is close kin to rev-vdW-DF2, so their agreement shows little. RPBE has no dispersion, so it binds large fragments too weakly, to the slab and to each other. A star marks what is adsorbed. Energies are electronic, with no zero-point energy unless they say so. PET-MAD ran with D3 dispersion. The slab is Al48Sc16, with its lowest 32 atoms held, in a cell of 1.16 nm² by 25 Å, with a dipole correction. Its k-mesh is 2×2 shifted for structures and 3×3 shifted for energies, which are extrapolated from a Gaussian smearing of 0.2 eV. Each energy had a search for lower electronic states. rev-vdW-DF2's also tested for a magnet, and the other methods have spin only where it found one. In a bond or a structure the slab's atoms are marked (s) and the layer's (l), and z is from the slab's highest atom under the layer alone. Atoms count as bonded within 1.22 times the sum of their covalent radii plus 0.1 Å, and hollows of different stacking aren't told apart. Wavenumbers are with the slab held still, so by the reduced mass the stretch of a bond to one of its atoms is too low, by up to about half where that atom is much the lighter. The layer is held still too, so the stretch of a heavy atom's bond to one of its light atoms can be several times too low. The layer's copies are spectators, and whatever the equation names is added to them. Every structure has that same count, which stay whole on the slab but are arranged anew, and its energy is taken against the layer alone, as its own search arranged it, which needn't be the lowest way. What is added can squeeze the spectators into the rest of a small cell, which can cost more than on a wide face at this coverage. Only a metal atom that is added, bare or in a complex, may bond to spectators, and not if one of its ligands is their like. Any other bond to one counts as another species, and so as another step. Whether such a layer would form, or last at a process's temperature, isn't tested here. Each reactant and product is at its lowest found, in a cell of its own with the whole layer. But Al(CH3)2Cl* was sought by landing the free molecule, so a lower form may lie behind a barrier. A path may pass through such a form, and the values still count from the given one.", "the_layer_alone_in_rev-vdW-DF2": {"copies_by_their_bonds": {"I to 2 Al and 1 Sc": 4, "I to 1 Al and 1 Sc": 2}}, "search": "The learned potential PET-MAD began 18 scans and 40 guesses with the bonds half made, tried tops in 112 further arrangements of the spectators, and refined the lowest. DFT tried 3 of its lowest paths, and a lower one may exist. Moves between sites, of the spectators too, are taken to be faster than the step.", "known_errors": ["Against 15 barriers of small molecules on Ru, Rh, Ir and NiAl, derived from measurements (three are those of functionals that match molecular beams, one of them RPBE), the mean absolute error was 0.41 eV (46% of the mean size) in rev-vdW-DF2, 0.50 (55%) in r²SCAN+rVV10, 0.35 (39%) in optB88-vdW and 0.16 (18%) in RPBE. On average rev-vdW-DF2 put the 7 from the gas 0.56 eV (77%) too low, the 5 splittings on the surface 0.29 eV (31%) too low and the 3 recombinations 0.28 eV (22%) too high. In rev-vdW-DF2, 29 differences between them of over 0.2 eV (0.87 on average) were 58% off, and 86% had the right sign. So rev-vdW-DF2 missed our pass mark (0.2 eV and 25%, with differences under 50% off and 85% right in sign). RPBE met it. Trends between faces are barely tested. No measured case had a halogen, a precursor or a large ligand, or was on Mo or a silicide.", "In all 26 whole reactions that were checked against tabulated enthalpies (of metal halides, carbonyls and RuO₄), all four methods put the way from the gaseous precursor to the film too far uphill, by a mean 1.6 to 1.9 eV a molecule (47% to 57% of the mean size). Their spread doesn't show this error, and how it's shared among the steps is unknown.", "That check is of clean faces. Among spectators only two values were checked, water's binding among O on Ru and CO's barrier to burning among O on Rh (with 0.44 of a layer, against the measured 0.5), and the mean absolute error was 0.18 eV (20% of the mean size) in rev-vdW-DF2, 0.33 (37%) in r²SCAN+rVV10, 0.18 (21%) in optB88-vdW and 0.27 (30%) in RPBE. These are too few for a pass.", "A lower arrangement may exist. A fragment that is no step's reactant has seldom had such a start.", "Of 161 random states and tops on covered faces, a search twice as long from another seed found one lower by over 0.1 eV for 29 (18%), by 1.12 eV at most, and only a higher one for 25. It found one for 1 of the 2 that had none.", "In 14 random cases with no spin in the narrower cells, VASP's r²SCAN+rVV10 gave the saddles' heights over their two ends within 0.008 eV of this program's on average (1.0% of their mean size), and 0.04 eV at worst."], "outcome": "The top is a saddle that was converged on DFT's forces, with a negative curvature along its mode. DFT relaxations from its two sides gave the structures before and after it. Those could stop at 0.05 eV/Å, so either may be a shelf and no true minimum.", "top_above_the_reactants_eV": {"covered": {"rev-vdW-DF2": 0.76, "r²SCAN+rVV10": 0.85, "optB88-vdW": 0.86, "RPBE": 1.34, "range": "0.58 eV, 61% of their mean size (0.10 eV without RPBE)"}, "clean": {"rev-vdW-DF2": 0.44, "r²SCAN+rVV10": 0.39, "optB88-vdW": 0.5, "RPBE": 0.58}}, "top_above_the_free_molecule_eV": {"covered": {"rev-vdW-DF2": -0.13, "r²SCAN+rVV10": -0.12, "optB88-vdW": -0.16, "RPBE": 1.45, "range": "1.61 eV, 346% of their mean size (0.04 eV without RPBE)", "signs": "differ, but only by RPBE's"}, "clean": {"rev-vdW-DF2": -0.99, "r²SCAN+rVV10": -1.11, "optB88-vdW": -0.98, "RPBE": -0.01}}, "rise_of_the_top_from_the_clean_face_eV": {"rev-vdW-DF2": 0.86, "r²SCAN+rVV10": 0.99, "optB88-vdW": 0.82, "RPBE": 1.46, "range": "0.64 eV, 62% of their mean size (0.17 eV without RPBE)", "signs": "agree"}, "rates": {"about": "By transition-state theory, at kT/h over the highest in free energy of the top and the two sides, with no tunnelling, diffusion or count of equivalent paths. Where two fragments meet, a constant is per site, and is to be multiplied by both coverages. The adsorbate's atoms vibrate harmonically on a rigid slab, with imaginary modes and those under 50 cm⁻¹ raised to that, which understates the entropy of what is loosely bound. They leave out the layer's own vibrations and the entropy of its arrangements. The products apart have no energy here, so no rise to them is counted.", "°C": [200, 300, 400], "forward": {"rev-vdW-DF2_zero_point_change_to_the_top_eV": -0.01, "rev-vdW-DF2_prefactor_over_the_top_at_300_°C_per_s": "4.5e+11", "log10_rate_constant_per_s": {"rev-vdW-DF2": [3.7, 5.1, 6.1], "r²SCAN+rVV10": [2.7, 4.2, 5.3], "optB88-vdW": [2.6, 4.2, 5.3], "RPBE": [-2.5, 0.0, 1.7], "range": [6.2, 5.1, 4.4], "range_without_RPBE": [1.1, 0.9, 0.8]}}, "from_the_gas": {"about": "Of an ideal gas that is trapped at every collision, and then either leaves or takes this step, on 15 sites a nm². It assumes a free way to where the path begins, which may be a ready hole in the layer, so the real chance may be orders of magnitude lower.", "collisions_per_site_and_s_at_10_Pa": [8400.0, 7600.0, 7000.0], "log10_chance_per_collision_if_the_way_in_is_free": {"rev-vdW-DF2": [-5.3, -5.4, -5.4], "r²SCAN+rVV10": [-5.4, -5.5, -5.5], "optB88-vdW": [-5.0, -5.1, -5.2], "RPBE": [-22.1, -19.2, -17.2], "range": [17.1, 14.1, 12.0], "range_without_RPBE": [0.4, 0.4, 0.3]}}}, "in_rev-vdW-DF2": {"apart": {"Al(CH3)2Cl*": "Cl to 1 Sc; Al to a spectator's I", "CH3*": "C to 1 Al and 1 Sc; H to 1 Sc"}, "along_the_path": {"before": {"eV_against_the_top_on_the_structures_mesh": -0.6, "parting_Al1–C6_Å": 1.97, "bonded": "Al to 1 Al and 1 Sc; Cl to 1 Sc"}, "top": {"eV_against_the_top_on_the_structures_mesh": 0.0, "parting_Al1–C6_Å": 2.99, "bonded": "Al to 1 Al and 1 Sc; C to 1 Al; Cl to 1 Sc"}, "after": {"eV_against_the_top_on_the_structures_mesh": -0.1, "parting_Al1–C6_Å": 3.69, "bonded": "Al to 2 Al and 1 Sc; C to 1 Al; Cl to 1 Sc; Al to a spectator's I"}}, "at_the_top": {"bonds_to_the_slab_Å": {"Al1–Al(s)": [2.64], "Al1–Sc(s)": [2.99], "C6–Al(s)": [2.05], "Cl10–Sc(s)": [2.64]}, "own_bonds_Å": {"Al1–C2": 1.96, "Al1–Cl10": 2.23}, "bader_charge_e": -0.98, "bader_charges_e": {"Al1": 1.23, "C2": -0.71, "C6": -0.66, "Cl10": -0.82}, "work_function_eV": {"the_layer_alone": 4.58, "with_it": 4.51}, "wavenumbers_cm-1": "79i 86 100 102 119 142 161 177 184 212 241 368 419 587 625 627 658 681 1166 1169 1344 1389 1391 1392 2889 2938 2956 3018 3020 3026", "to_the_nearest_spectators_Å": ["H9–I(l) 2.76", "H4–I(l) 3.41", "Al1–I(l) 3.53"], "structure_Å": "Al1 0.00 0.00 2.27; C2 0.81 -0.44 4.00; H3 0.10 -1.01 4.62; H4 1.72 -1.05 3.87; H5 1.07 0.48 4.53; C6 -2.78 -1.07 2.51; H7 -1.88 -0.91 3.13; H8 -3.46 -0.23 2.74; H9 -3.21 -2.01 2.88; Cl10 -1.22 1.86 2.45; Sc(s) -1.17 1.34 -0.14; Al(s) 0.30 -1.11 -0.11; Al(s) -2.68 -1.18 0.47; I(l) -4.51 -4.41 2.46; I(l) 4.72 -0.92 2.26; I(l) 2.75 2.22 2.29"}}, "notes": ["In RPBE the reactant lies above the free molecule at this structure, so barriers and rates from that state mean little there."], "doubts": ["The barrier to getting through the layer from the gas has no estimate here, and may be what limits this step.", "Some of these results are doubtful; see the notes after them."], "notes_on_the_results": {"doubts": ["In rev-vdW-DF2 2 of 5 starts of Al(CH3)2Cl* on the clean face didn't stay as they were. The lowest of those became Al(CH3)2* + Cl*, 0.12 eV below the given state, which may be short-lived."]}, "run_times": ["a search for a fragment's layers with the learned potential PET-MAD (76 atoms): 1,589 s on 16 vCPUs (AMD EPYC).", "anneals by molecular dynamics, and relaxations with a learned potential, and not DFT (70 atoms): 92 s on one shared H100.", "relaxations with a learned potential, and not DFT (70 atoms): 1 s on one shared H100.", "rev-vdW-DF2 relaxation of a slab in our DFT code, 5 runs (70 atoms): 42 to 76 s each on 16 vCPUs (AMD EPYC, Intel Xeon).", "rev-vdW-DF2 single point on a slab in our DFT code, with a search for lower electronic states, 4 runs (70 to 80 atoms): 21 to 381 s each on 16 vCPUs (AMD EPYC, Intel Xeon).", "a search for a fragment's poses with the learned potential PET-MAD (74 atoms): 777 s on 16 vCPUs (AMD EPYC).", "a search for a step's saddles with the learned potential PET-MAD, 2 runs (74 to 80 atoms): 552 to 1,282 s each on 16 vCPUs (Intel Xeon).", "a search for a fragment's poses among spectators with the learned potential PET-MAD (80 atoms): 1,291 s on 16 vCPUs (Intel Xeon).", "rev-vdW-DF2 search for a saddle and its ends in our DFT code, with the learned potential PET-MAD choosing the steps (80 atoms): 836 s on 16 vCPUs (Intel Xeon).", "r²SCAN+rVV10 single point on a slab in our DFT code, with a search for lower electronic states, 2 runs (70 to 80 atoms): 103 to 138 s each on 16 vCPUs (AMD EPYC, Intel Xeon).", "optB88-vdW single point on a slab in our DFT code, with a search for lower electronic states, 2 runs (70 to 80 atoms): 25 to 38 s each on 16 vCPUs (AMD EPYC).", "RPBE single point on a slab in our DFT code, with a search for lower electronic states, 2 runs (70 to 80 atoms): 24 to 88 s each on 16 vCPUs (AMD EPYC, Intel Xeon).", "rev-vdW-DF2 force constants of an adsorbate by finite differences in our DFT code, 2 runs (80 atoms): 293 to 745 s each on 16 vCPUs (AMD EPYC, Intel Xeon)."]}